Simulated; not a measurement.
{"formula": "CePtGa", "space_group": "Pnma", "property": "Bader charges", "method": {"name": "r²SCAN, with Bader's analysis of the density", "program": "our DFT code", "known_error": "In our tests on over 100 crystals, our DFT code's and VASP's mean charges of an element differed by 0.01 e in the median, and by about 0.3 e at most, in perchlorates, where our DFT code's match a calculation with all the electrons."}, "notes": ["A Bader charge is not an oxidation state: in a salt it's usually smaller, and in an alloy it also counts how the atoms share the space.", "Our own script averages the atoms' charges, and gives any maximum of the density on a bond between two like atoms of a non-metal or metalloid to those atoms.", "Electrons between the atoms, as in an electride, count as an atom's unless the density has a maximum there.", "The values leave out spin–orbit coupling.", "The remaining notes are on the crystal's structure and ground state.", "r²SCAN leaves the 4f electron of trivalent Ce at the Fermi level, which can make an insulator a metal. A partly filled 4f shell has several states in r²SCAN, and a calculation can end in one that is up to 0.1 eV per atom above the lowest.", "r²SCAN can give a metal moments that are too large, or that the real one lacks, and can choose the wrong order."], "caution": "The crystal's structure or ground state is in some doubt; see the notes after the results.", "values": {"mean_charges_e": {"Ce": 1.49, "Pt": -1.58, "Ga": 0.09}, "mean_basin_volumes_Å3": {"Ce": 20.1, "Pt": 25.9, "Ga": 16.3}}, "structure": {"cell": {"a": 7.143, "b": 4.497, "c": 7.752}, "sites": [["Ce", "4c", 0.0195, 0.25, 0.2], ["Pt", "4c", 0.2812, 0.25, 0.9045], ["Ga", "4c", 0.1692, 0.25, 0.5771]], "relaxed_in": "r²SCAN", "starting_structure": "a calculated one from the Materials Project"}, "ground_state": {"method": "r²SCAN", "program": "our DFT code", "energy_above_hull_meV_per_atom": 0, "magnetic_order": "ferromagnetic", "kind_of_order_is_decided_in_this_method": false}, "notes_on_the_results": {"notes": ["The remaining notes are on the crystal's structure and ground state.", "Learned potentials relaxed some other structures of this formula and put them higher, and DFT didn't calculate them, so one may still be lower.", "The magnetic order is undecided, since the lowest states are too close to rank with confidence."]}, "run_times": {"this_property": ["Our DFT code, r²SCAN single point with Bader charges (12 atoms, 360 k-points, spin-polarised): 2.3 min on 16 vCPUs (AMD EPYC)."]}}